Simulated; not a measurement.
{"formula": "SrHBr3", "space_group": "Pna2_1", "property": "relaxed structure and formation energy", "method": {"name": "r²SCAN+rVV10", "program": "dft"}, "notes": ["A learned potential took the relaxation's first steps, and DFT finished it. No distortion of lower symmetry was looked for, except any that an order of spins or orbitals brings, so the crystal may be unstable against one.", "The hull is built from a list of measured and predicted phases of these elements, in the same method. Most of those were relaxed by a learned potential and then loosely by DFT, which in a few left the potential's cell as it was.", "The formation energy leaves out zero-point energy, which matters with so much hydrogen.", "A label such as Br1 counts that element's sites, in the structure's order.", "The formation energy is relative to fcc Sr (ferromagnetic in r²SCAN+rVV10, unlike the real metal; the moments lower that metal by about 8 meV per Sr atom), H₂ molecules and solid Br₂.", "Our list of phases has no other structure of this formula, so none was compared.", "The gap of a halide in r²SCAN+rVV10 is typically 25 to 35% too narrow, by our tests."], "values": {"formation_energy_eV_per_atom": -1.531, "energy_above_hull_meV_per_atom": 28, "cohesive_energy_eV_per_atom": 3.28, "band_gap_eV": 4.94, "gap_is_direct": true, "least_direct_gap_eV": 4.94, "density_g_per_cm3": 3.95, "volume_Å3_per_atom": 27.58, "magnetic_order": "none", "dimensions_of_bonding": 3, "is_polar": true, "nearest_neighbours_Å": {"H–Br": 1.5, "Sr–Br": 3.06}, "neighbours": {"Sr": "8 Br at 3.06 to 3.30 Å", "H": "1 Br at 1.50 Å, facing 1 Br at 2.06 Å (Br–H···Br 174°)", "Br1": "1 H at 1.50 Å and 2 Sr at 3.28 and 3.30 Å (Sr–Br–Sr 91°)", "Br2": "1 H at 2.06 Å (bonded to another atom) and 3 Sr (2 at 3.16 and 1 at 3.25 Å)", "Br3": "3 Sr (1 at 3.06, 1 at 3.12 and 1 at 3.13 Å)"}, "lowest_mixture_of_other_formulas": [{"formula": "SrBr2", "space_group": "P4/n", "share_of_atoms": 0.6, "formation_energy_eV_per_atom": -2.424, "structure_is_from": "the Materials Project"}, {"formula": "HBr", "space_group": "Cmc2_1", "share_of_atoms": 0.4, "formation_energy_eV_per_atom": -0.264, "structure_is_from": "the Materials Project"}], "energy_above_that_mixture_meV_per_atom": 28}, "structure": {"cell": {"a": 8.572, "b": 8.127, "c": 7.917}, "sites": [["Sr", "4a", 0.1377, 0.1295, 0], ["H", "4a", 0.0622, 0.6288, 0.0893], ["Br", "4a", 0.0004, 0.4955, 0.4665], ["Br", "4a", 0.1487, 0.8164, 0.2365], ["Br", "4a", 0.153, 0.8563, 0.7243]], "relaxed_in": "r²SCAN+rVV10", "before_relaxation": {"source": "a calculated one from the Alexandria database", "space_group": "Pna2_1", "cell": {"a": 8.758, "b": 8.198, "c": 8.098}, "sites": [["Sr", "4a", 0.1388, 0.1298, 0], ["H", "4a", 0.0596, 0.632, 0.0933], ["Br", "4a", 0.002, 0.4923, 0.4699], ["Br", "4a", 0.1442, 0.8144, 0.2386], ["Br", "4a", 0.1507, 0.8588, 0.7187]]}}, "notes_on_the_results": {"notes": ["Through its 8 Br, Sr shares faces with 2 Sr, edges with 2 Sr, and corners with 4 Sr.", "No moments survive from a start with parallel spins.", "The band gap is direct, at Γ."], "on_the_method": {"known_error": "On compounds with a large volume per atom in our tests, it missed measured formation enthalpies by 0.06 eV per atom and volumes by 1.7% on average. Its competing phases and elements may have used any of our builds. Put on one zero, their energies agreed within 0.13 meV per atom in nine of ten, but about one magnetic run in fifty ended in another state."}}, "run_times": {"relaxation_and_ground_state": ["The learned potential PET-MAD, first guess at the structure, which DFT may not use (20 atoms): 13 s on 4 vCPUs (AMD EPYC).", "r²SCAN+rVV10 single point, 2 runs (20 atoms): 15 s (3×3×3 k-mesh, spin-polarised) and 24 s (96 k-points) on 16 vCPUs (Intel Xeon).", "r²SCAN+rVV10 relaxation (20 atoms, 3×3×3 k-mesh, 6 steps): 20 s on 16 vCPUs (Intel Xeon).", "r²SCAN+rVV10 single point with band energies (20 atoms, 3×3×3 k-mesh, bands at 42 k-points): 14 s on 16 vCPUs (AMD EPYC).", "r²SCAN+rVV10 single point with band energies (20 atoms, 3×3×3 k-mesh, bands at 4 k-points): 18 s on 4 vCPUs (Intel Xeon).", "Together these used 22 vCPU-minutes."]}}